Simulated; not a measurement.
{"formula": "SrAs2O6", "space_group": "P6_3/mcm", "property": "phonon spectrum", "method": {"name": "harmonic phonons by finite displacements in r²SCAN", "program": "The DFT code for the forces and phonopy 4.13 for the interpolation, with our own scripts for the force constants and sums", "known_error": "In our tests of r²SCAN on insulators without moments, the highest optical frequency at Γ, without any longitudinal shift, was typically 1.3% from the measured one (91 crystals) and the entropy at 298 K 1.2% (62), with nine in ten within about 6 and 4%, but one soft polar mode was 30% too low."}, "notes": ["The force constants are from frozen waves at 4 distinct wavevectors, on a superlattice that is at least 9 Å across.", "The LO–TO splitting is from Born charges and ε∞ found by perturbation theory with r²SCAN.", "The optical frequencies at Γ are without the shift of the longitudinal modes.", "On a superlattice under 10 Å across the displacements may be off by 5% or more, since it has few of the long waves on which they rest.", "The sums over the modes are given whether or not the crystal survives to each temperature, and leave out anharmonicity and thermal expansion.", "An instability between the calculated wavevectors could be missed, as could a weak one to a uniform strain.", "The Debye temperature is that of a Debye spectrum with the same mean frequency, and can lie far from the usual one, which rests on the sound waves.", "The dispersion's lines are in the reciprocal axes of the conventional cell, and run from Γ up to the wave that doubles the primitive cell. A point with * is interpolated, which is least sure for the lowest branches, and can make a real mode imaginary. At ζ = 0 the longitudinal modes have their shift for that direction. On a superlattice under 10 Å across, a low mode with * can be off by half or more, as one was in our test of HfVGe.", "The remaining notes are on the crystal's structure and ground state.", "The gap in r²SCAN is typically 20 to 30% too narrow, by our tests."], "structure": {"cell": {"a": 4.868, "c": 10.926}, "sites": [["Sr", "2a", 0, 0, 0.25], ["As", "4d", "1/3", "2/3", 0], ["O", "12k", 0.3826, 0, 0.0949]], "relaxed_in": "r²SCAN", "starting_structure": "a calculated one from the Materials Project"}, "values": {"has_imaginary_modes": false, "highest_frequency_cm-1": 780, "optical_frequencies_at_gamma_cm-1": [66, 66, 118, 118, 122, 139, 139, 168, 208, 212, 214, 252, 252, 259, 259, 330, 332, 352, 352, 355, 357, 357, 362, 408, 408, 410, 410, 502, 502, 509, 509, 522, 522, 533, 533, 596, 596, 597, 597, 643, 645, 670, 697, 698, 746, 748, 753, 753, 755, 755, 779], "highest_longitudinal_frequency_at_gamma_cm-1": 780, "frequencies_at_zone_boundary_cm-1": {"A": [43, 43, 43, 43, 81, 81, 130, 130, 130, 130, 213, 213, 214, 214, 255, 255, 255, 255, 333, 333, 355, 355, 355, 355, 358, 358, 409, 409, 409, 409, 505, 505, 505, 505, 528, 528, 528, 528, 597, 597, 597, 597, 644, 644, 697, 697, 747, 747, 754, 754, 754, 754, 780, 780], "M": [81, 85, 100, 101, 124, 129, 137, 147, 160, 168, 174, 188, 263, 264, 271, 271, 275, 280, 302, 302, 312, 317, 319, 320, 336, 343, 430, 440, 440, 446, 498, 502, 507, 508, 574, 579, 605, 605, 614, 624, 631, 637, 644, 654, 665, 684, 697, 720, 743, 745, 745, 750, 752, 765], "L": [90, 90, 106, 106, 109, 109, 145, 145, 171, 171, 178, 178, 267, 267, 268, 268, 275, 275, 302, 302, 316, 316, 319, 319, 340, 340, 435, 435, 444, 444, 500, 500, 508, 508, 576, 576, 608, 608, 620, 620, 635, 635, 640, 640, 677, 677, 709, 709, 744, 744, 746, 746, 761, 761]}, "dispersion_cm-1": {"(ζ, 0, 0)": {"ζ = 0": [0, 0, 0, 66, 66, 118, 118, 122, 139, 151, 168, 208, 212, 214, 252, 252, 259, 259, 330, 332, 352, 352, 355, 357, 362, 408, 408, 410, 410, 417, 502, 502, 509, 509, 522, 522, 533, 596, 596, 597, 597, 643, 645, 670, 697, 698, 726, 746, 748, 753, 753, 755, 755, 779], "ζ = 1/4*": [57, 67, 91, 91, 116, 123, 128, 138, 142, 160, 173, 192, 204, 211, 257, 260, 267, 267, 317, 321, 331, 341, 348, 352, 368, 374, 419, 423, 424, 435, 498, 505, 512, 520, 540, 546, 587, 594, 602, 612, 615, 640, 642, 653, 698, 701, 713, 718, 745, 746, 750, 753, 754, 769], "ζ = 1/2": [81, 85, 100, 101, 124, 129, 137, 147, 160, 168, 174, 188, 263, 264, 271, 271, 275, 280, 302, 302, 312, 317, 319, 320, 336, 343, 430, 440, 440, 446, 498, 502, 507, 508, 574, 579, 605, 605, 614, 624, 631, 637, 644, 654, 665, 684, 697, 720, 743, 745, 745, 750, 752, 765]}, "(ζ, ζ, 0)": {"ζ = 0": [0, 0, 0, 66, 66, 118, 118, 122, 139, 151, 168, 208, 212, 214, 252, 252, 259, 259, 330, 332, 352, 352, 355, 357, 362, 408, 408, 410, 410, 417, 502, 502, 509, 509, 522, 522, 533, 596, 596, 597, 597, 643, 645, 670, 697, 698, 726, 746, 748, 753, 753, 755, 755, 779], "ζ = 1/3*": [99, 99, 121, 121, 145, 145, 148, 158, 165, 165, 184, 185, 243, 254, 254, 259, 265, 265, 289, 289, 301, 301, 363, 368, 373, 373, 378, 378, 455, 464, 479, 481, 533, 537, 584, 584, 592, 592, 620, 620, 630, 639, 639, 672, 681, 681, 695, 695, 744, 744, 746, 746, 751, 767], "ζ = 1/2": [81, 85, 100, 101, 124, 129, 137, 147, 160, 168, 174, 188, 263, 264, 271, 271, 275, 280, 302, 302, 312, 317, 319, 320, 336, 343, 430, 440, 440, 446, 498, 502, 507, 508, 574, 579, 605, 605, 614, 624, 631, 637, 644, 654, 665, 684, 697, 720, 743, 745, 745, 750, 752, 765]}, "(0, 0, ζ)": {"ζ = 0": [0, 0, 0, 66, 66, 118, 118, 122, 139, 139, 208, 212, 214, 217, 252, 252, 259, 259, 330, 338, 352, 352, 355, 357, 357, 362, 408, 408, 410, 410, 502, 502, 509, 509, 522, 522, 533, 533, 596, 596, 597, 597, 643, 645, 697, 698, 746, 748, 753, 753, 755, 755, 779, 780], "ζ = 1/4*": [22, 22, 43, 59, 59, 110, 122, 122, 137, 137, 210, 212, 213, 216, 253, 253, 258, 258, 331, 336, 352, 352, 356, 357, 357, 361, 408, 408, 410, 410, 503, 503, 508, 508, 524, 524, 532, 532, 596, 596, 597, 597, 643, 645, 697, 698, 746, 747, 753, 753, 755, 755, 779, 780], "ζ = 1/2": [43, 43, 43, 43, 81, 81, 130, 130, 130, 130, 213, 213, 214, 214, 255, 255, 255, 255, 333, 333, 355, 355, 355, 355, 358, 358, 409, 409, 409, 409, 505, 505, 505, 505, 528, 528, 528, 528, 597, 597, 597, 597, 644, 644, 697, 697, 747, 747, 754, 754, 754, 754, 780, 780]}}, "density_of_states": {"bin_width_cm-1": 40, "percent_of_modes": [0, 2, 7, 8, 5, 3, 8, 5, 7, 3, 4, 2, 5, 4, 5, 8, 4, 6, 9, 2]}, "mean_frequency_cm-1": 424, "mean_frequency_by_element_cm-1": {"Sr": 140, "As": 320, "O": 506}, "debye_temperature_of_the_mean_frequency_K": 813, "widest_gap_cm-1": 15, "branch_groups": [{"branches": 30, "range_cm-1": [0, 464], "kinetic_energy_percent": {"O": 47, "As": 33, "Sr": 20}}, {"branches": 24, "range_cm-1": [479, 780], "kinetic_energy_percent": {"O": 91}}], "zero_point_energy_meV_per_atom": 78.9, "vibrational_free_energy_meV_per_atom": {"50 K": 79, "100 K": 78, "200 K": 70, "298 K": 57, "600 K": -18, "1000 K": -171}, "vibrational_entropy_J_per_K_mol_atoms": {"50 K": 0.9, "100 K": 3.7, "200 K": 10.2, "298 K": 16.3, "600 K": 30.4, "1000 K": 42.4}, "isochoric_heat_capacity_J_per_K_mol_atoms": {"50 K": 2.2, "100 K": 6.2, "200 K": 13.0, "298 K": 17.4, "600 K": 22.5, "1000 K": 24.0}, "isochoric_specific_heat_at_298_K_J_per_g_K": 0.47, "mean_on_site_force_constant_N_per_m": {"Sr": 118, "As": 598, "O": 277}, "rms_displacement_along_one_axis_at_298_K_Å": {"Sr": 0.078, "As": 0.062, "O": 0.078}, "rms_displacement_along_one_axis_at_0_K_Å": {"Sr": 0.039, "As": 0.033, "O": 0.052}, "rms_displacement_by_axis_at_298_K_Å": {"Sr": {"c": 0.069, "perpendicular to c": 0.082}, "As": {"c": 0.071, "perpendicular to c": 0.056}, "O": {"c": 0.083, "perpendicular to c": 0.076}}}, "ground_state": {"method": "r²SCAN", "program": "dft", "energy_above_hull_meV_per_atom": 0, "magnetic_order": "none"}, "notes_on_the_results": {"notes": ["The zone's boundary is listed only where a wave doubles the cell. The softest mode there has 49% of its kinetic energy on As, 32% on O and 19% on Sr, and moves the atoms mostly perpendicular to c."]}, "run_times": {"this_property": ["r²SCAN single point (18 atoms, 144 k-points): 19 s on 4 vCPUs (AMD EPYC).", "r²SCAN single point, 27 runs: from 12 s (18 atoms, 144 k-points) to 51 s (36 atoms, 72 k-points) on 16 vCPUs (AMD EPYC), summing to 14 min.", "r²SCAN DFPT permittivity and Born charges with their ground state (18 atoms, 75 k-points, further k-points of its own for the field's response): 12 s on 16 vCPUs (AMD EPYC).", "phonopy, phonon spectrum and thermal properties from given force constants (18 atoms): 8 s on 4 vCPUs (Intel Xeon).", "phonopy, phonon density of states from given force constants (18 atoms): 3 s on 4 vCPUs (Intel Xeon).", "phonopy, phonon dispersion from given force constants (18 atoms): 1 s on 4 vCPUs (Intel Xeon).", "Together these used 3.9 vCPU-hours."]}}